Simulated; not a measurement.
{"formula": "ZrRuAl3", "space_group": "Pm-3m", "property": "orbital make-up of the electronic states", "method": {"name": "r²SCAN, with Löwdin's projections of the states", "program": "our DFT code", "known_error": "In our tests on 61 crystals, our DFT code and VASP agreed within 0.05 eV on a centre and 1 point on a share nine times in ten, but another choice of orbitals often changes a share by 10 to 60% of itself, and typically moves a centre by 0.1 eV, or by 0.3 for an early metal's d and 0.7 for a metal's p."}, "notes": ["Our DFT code projects the states on free atoms' orbitals, made orthogonal by Löwdin's method, and our own script averages over energy, so counts and shares are approximate.", "A shell's centre is the mean energy of the middle 80% of its filled states, over all its element's atoms, and its marks are the means around their 10% and 90% points. Its count includes its share of the bonds, so a formally empty shell has one too.", "Energies are from the Fermi level, and states are counted down to −12 eV, or −17 for Zr 4d and Al 3p. A shell may have gaps between its marks, so its centre is a mean and needn't be a level. Weight in a distant band can pull a mark far out, and the centre too.", "Densities of states are of both spins, and are converged to about 5%, except beside narrow peaks and in dips. Those at the Fermi level are averaged over about 0.1 eV, so beside a steep edge they take in its tail.", "The rest of the states lies in shells that aren't named, such as most elements' outer s, or in no orbital, as between the atoms. Most metals' empty p shells aren't projected on, so their neighbours' counts and shares take in part of that weight."], "values": {"filled_shells": {"Zr 4d": {"electrons_per_atom": 3.2, "centre_eV": -2.72, "lower_mark_eV": -5.8, "upper_mark_eV": -0.6}, "Ru 4d": {"electrons_per_atom": 7.6, "centre_eV": -2.69, "lower_mark_eV": -4.9, "upper_mark_eV": -1.0}, "Al 3p": {"electrons_per_atom": 2.1, "centre_eV": -3.64, "lower_mark_eV": -7.2, "upper_mark_eV": -1.1}}, "states_at_the_fermi_level_per_eV_per_atom": 0.39, "mean_states_per_eV_per_atom_in_ranges_from_the_fermi_level": {"−1.5 to 0 eV": 0.39, "−0.3 to 0 eV": 0.4, "0 to 0.3 eV": 0.34, "0 to 1.5 eV": 0.66}, "shares_at_the_fermi_level_percent": {"Ru 4d": 38, "Zr 4d": 33, "Al 3p": 23, "the rest": 5}, "states_at_the_fermi_level_per_eV_per_atom_of_its_element": {"Zr 4d": 0.65, "Ru 4d": 0.75, "Al 3p": 0.15}}, "structure": {"cell": {"a": 6.255}, "sites": [["Zr", "3c", 0, 0.5, 0.5], ["Ru", "3d", 0.5, 0, 0], ["Al", "1b", 0.5, 0.5, 0.5], ["Al", "8g", 0.2124, 0.2124, 0.2124]], "relaxed_in": "r²SCAN", "starting_structure": "a calculated one from the Alexandria database"}, "ground_state": {"method": "r²SCAN", "program": "our DFT code", "energy_above_hull_meV_per_atom": 73, "magnetic_order": "none"}, "notes_on_the_results": {"notes": ["Within 1.5 eV of the Fermi level the density of states, per eV and atom and averaged over about 0.1 eV, is highest (1.09) at +0.85 eV. Within 1.5 eV of the Fermi level it is lowest (0.24) at −1.10 eV."]}, "run_times": {"this_property": ["Our DFT code, r²SCAN single point with density of states (15 atoms, 6×6×6 k-mesh, 11×11×11 k-mesh for the density of states): 18 s on 16 vCPUs (Intel Xeon)."]}}